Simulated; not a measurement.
{"formula": "HgCd3Cl8", "space_group": "R-3m", "property": "point defect", "of": {"defect": "Cl vacancy", "site": ["Cl", "18h", 0.1641, 0.8359, 0.5838]}, "method": {"name": "HSE06 supercell at one k-point, with the atoms held where r²SCAN+rVV10 left them after a search in PBEsol, and corrected for its size", "program": "VASP 6.6.1, with our DFT code for the band gap and the permittivities, and pydefect 0.10.1 for the correction", "known_error": "Seven anion vacancies' levels were 0.5 eV from measured ones on average."}, "notes": ["Only the nearest neighbours are listed, so longer bonds may be left out.", "The remaining notes are on the crystal's structure and ground state.", "The gap of a halide in r²SCAN+rVV10 is typically 25 to 35% too narrow, by our tests."], "caution": "Some of these results are doubtful; see the notes after them.", "structure": {"cell": {"a": 7.7, "c": 17.432}, "sites": [["Hg", "3a", 0, 0, 0], ["Cd", "9e", 0.5, 0, 0], ["Cl", "6c", 0, 0, 0.2511], ["Cl", "18h", 0.1641, 0.8359, 0.5838]], "relaxed_in": "r²SCAN+rVV10", "starting_structure": "a calculated one from the Alexandria database"}, "values": {"host_band_gap_eV": 3.78, "stable_charges": [1, -1], "transition_levels": [{"charges": "+1/-1", "above_valence_band_eV": 2.46, "below_conduction_band_eV": 1.32}]}, "ground_state": {"method": "r²SCAN+rVV10", "program": "our DFT code", "energy_above_hull_meV_per_atom": 8, "magnetic_order": "none"}, "notes_on_the_results": {"notes": ["Charges from +1 to −1 were calculated, in a supercell of 48 atoms whose images lie 10.6 Å apart. There, at one mean-value k-point, away from Γ, VASP relaxed nine defect structures with PBEsol, and then, with r²SCAN+rVV10, the best at each charge that the defect held. A relaxation stops, often at its first step in the second functional, once it is predicted to gain under 4 meV more in the first or 8 meV in the second, and that gain is counted. One that runs out of steps may have up to 50 meV left. The size correction (after Kumagai and Oba) uses a static permittivity of 4.0 to 8.5 by axis. Of two sites it is on the one that is lowest at a charge of +1, by 0.05 eV in PBEsol. Its other charges were started only there, and on another site its levels may differ.", "VASP then ran HSE06 on three of the defect's structures and on the perfect cell, with the atoms held. Those are the states that were stable in r²SCAN or might become so, and the hybrid hasn't tested any other charge. The valence-band top is the perfect cell's highest level, moved by r²SCAN's step from its k-point to the true top, and the gap of 3.8 eV is HSE06's by our DFT code. These values leave out spin–orbit coupling, which narrows the ground state's gap by 0.04 eV.", "As the Fermi level rises through the gap, the defect's charge goes from +1 to −1. (+1/−1) lies 2.46 eV above the valence-band top and 1.32 eV below the conduction-band bottom. It takes more than one electron at once (negative U), and there the charge 0 lies 0.47 eV higher.", "Counting from the valence-band top, the study from r²SCAN+rVV10's energies, in the same gap, has (+1/−1) at 2.28 eV.", "At a charge of +1, its 2 nearest Cd (at first 2.64 Å away) move about 0.35 Å outwards, and its nearest Hg (at first 2.68 Å away) moves about 0.3 Å outwards. At a charge of −1, one Hg atom nearby moves 2.0 Å towards the site, and then has 2 Cd at 3.00 Å and 5 Cl at 3.26 to 3.55 Å.", "HSE06 often makes so wide a gap too narrow, by a few tenths of an eV or, in the widest, by over 2 eV, so levels may lie further from one edge or both than is given, and one just inside the true gap may be missed."]}, "run_times": {"this_property": ["Our DFT code, r²SCAN single point, 2 runs (12 atoms): 9 s (50 k-points) and 17 s (5×5×5 k-mesh) on 4 vCPUs (Intel Xeon).", "Our DFT code, r²SCAN single point with band energies, 3 runs (12 atoms): from 5 s (50 k-points, bands at 4 k-points) to 10 s (50 k-points, bands at 49 k-points) on 4 vCPUs, summing to 23 s.", "Our DFT code, HSE06 single point with band energies (12 atoms, 50 k-points, bands at 1 k-point): 35 s on 16 vCPUs (AMD EPYC).", "Our DFT code, r²SCAN DFPT Γ-point phonons, permittivity and Born charges with their ground state (12 atoms, 4×4×4 k-mesh, further k-points of its own for the field's response): 29 s on 16 vCPUs (AMD EPYC).", "pydefect, finite-size charge corrections, 10 runs: 2 to 3 s each on 4 vCPUs (AMD EPYC), summing to 23 s.", "Its runs, timed or not, include those on the perfect crystal, and the semilocal search for the defect's structures."]}}